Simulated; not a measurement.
{"title": "A matched pair for the selective deposition of Mn: Mn(iPr-amd)₂, with SiMe₃(NMe₂) as the inhibitor, on Cu(111) and on SiO₂", "precursor": "Mn(iPr-amd)₂ [bis(N,N'-diisopropylacetamidinato)manganese]", "inhibitor": "SiMe₃(NMe₂) [(dimethylamino)trimethylsilane]", "co-reactant": "H₂ [hydrogen]", "series": ["Selective deposition: each precursor, after SiMe₃(NMe₂) [(dimethylamino)trimethylsilane], on two surfaces. The first is bare Cu(111), and the second is amorphous SiO₂ with 4.1 OH per nm²"], "method": "Plane-wave PAW DFT, on periodic slabs. Learned potentials quenched any glass and proposed the poses and paths, and r²SCAN+rVV10 refined the lowest, so it gives the structures, bond lengths and charges. The other functionals' energies are single points on those structures, with hybrids only where the slab has a gap. A lower pose or path may exist, and only a few sorts of first reaction were searched. On a layer those were up to three sorts at what is left of the surface, and one attack on the inhibitor.", "known_errors": "Such calculations failed our test of whether they predict a measured selectivity. A kinetic rule, which we fixed beforehand, turned their energies into a call of growth on one surface, on the other, or with no selectivity. It was right for 22 of 50 published cases (44%), where always saying “no selectivity” is right for 25. Of the 25 selective cases it got 6 and had 3 backwards, and it called 9 of the other 25 selective. Where all the functionals agreed it was right for 19 of 38. On 24 further cases it got 11, as does that same guess. This tests the slabs, the energies and that rule together, and says nothing of any one energy's accuracy. The simpler comparisons of rates that are given here weren't tested themselves, and neither they nor the methods' agreement should be read as a forecast of whether or where a film grows. Each surface is one small, ideal patch, which is taken to stay as it is. A rate is that of the most reactive site that was found, however scarce, so a face with few such sites can seem as reactive as one with many. Steps, grain boundaries, dirt, later reactions, the precursor's decomposition in the gas and the growth of nuclei are left out, so a ratio of first steps' rates isn't a film's selectivity. This method's transition states missed our check against measurements: r²SCAN+rVV10 put 18 of 19, mostly of small molecules on silicon and metals, lower against the gas than experiments do, and was off by 0.38 eV on average (76% of their mean size, or 3.7 decades in a rate at 250 °C), and rev-vdW-DF2 by 0.30 eV (59%). A second check judged r²SCAN+rVV10's mean errors by pass marks that we fixed beforehand. Its measurements are mostly of small molecules, and its desorptions mostly of weakly bound ones, near 200 K. The 55 free-energy barriers to desorption from metals were 22% off, mostly too high, which passes, but is no better than guessing one value for all (rev-vdW-DF2 was 30% off, mostly too low, and misses). Without Au and Ag r²SCAN+rVV10's error is 32%, which would miss. The 31 on bare oxides and graphite were 18% off, which passes (rev-vdW-DF2 was 29% off, and misses). The 20 prefactors of desorption were 1.5 decades off, mostly too high, which only just passes, but is no better than guessing one value for all. The 16 free-energy barriers to a first reaction on metals were 26% off, mostly too low, which misses (rev-vdW-DF2 was 26% off, mostly too low, and misses). The 14 free-energy barriers to a layer's decomposition on metals were 51% off, mostly too high, which misses, and is no better than guessing one value for all (rev-vdW-DF2 was 50% off, and misses). The worst was four times too high, in a perfect layer that left its fragments no free site, and 3 more layers gave no value. The 10 chances that a precursor reacts at a collision were 4.2 decades off, too high in 8, which misses, and is no better than guessing one value for all (rev-vdW-DF2 was 4.0 decades off, too high in 8, and misses). About half of those references are our estimates from the dose that saturates a face, whereas the calculation is for its best site. The 12 chances that H₂ or CH₄ reacts at a collision with a metal were 1.6 decades off, too high in 12, which passes (rev-vdW-DF2 was 1.0 decades off, too high in 10, and passes). The 43 full layers' densities were 27% off, which misses. On metals the outcome was right for 42 of 43 molecules that react on heating, and 18 of 27 that leave whole, which misses. Another 5 of its slowest cases hadn't ended. No rate was checked for a precursor of Mo, Ru or Hf, on a native oxide, or for any precursor on a layer. The SiO₂ slab isn't in its lowest form. The values here count from the slab as it was prepared, unless they say otherwise.", "definitions": "Energies are electronic ones, in eV, with no zero-point term. A binding energy, a top and a reaction energy count from the surface and the molecule apart, and are negative where they lie lower. A reaction's top is its highest saddle, or what stands in for one, and its products may lie higher still. Its barrier is that top above the whole molecule's bound state, as it's given. No barrier was searched between that state and the gas or a path's start, so the desorption barrier is taken as the binding's size. A reaction's values are those of the site where its path was followed, and its product may lie lower at another. A table of the fastest reaction's rates takes each method's own fastest at each temperature. But on a layer each reaction's way in from the gas was followed too, and gives the top where it's the harder step. A layer's loss counts from the intact layer, with any co-reactant apart. It's that of one of the better-held molecules, so a weaker one may go sooner, and the last ones later. A method that has no value for it is given r²SCAN+rVV10's in the fates. Those and the uptakes are a freshly dosed layer's, before any co-reactant. A star marks what is bound to the surface, and ·H a molecule or ligand that has taken up a hydrogen.", "rates": {"about": "Rates are by transition-state theory, from each named method's energies on r²SCAN+rVV10's structures, with a value for each temperature. The spread is the range of the methods' logarithms. rev-vdW-DF2 and optB88-vdW are close kin, so their agreement shows little. Gases are ideal, with their translation, rigid rotation, symmetry number and spin. Calculated vibrations are r²SCAN+rVV10's harmonic ones, of the whole molecule and of the surface's light atoms that it engages. A small imaginary one counts as real, and any under 50 cm⁻¹ is raised to that. Estimated vibrations come from a rule of ours, which turns a gas's rigid motions into soft vibrations and is fitted to calculated ones, so their prefactors are only typical ones. On 919 calculated states, most of them outside that fit, it misses the free energy's thermal part by 12% on average (about 13-fold in a rate at 280 °C), and by far more with bulky ligands, so it's shifted to match a like calculated state where there is one. For a bulky precursor that is bonded or reacting on an insulator's layer, that shift instead comes from fits of ours to how tightly its structure is held, made on about 4,000 calculated states. With each face left out in turn, they miss those states' thermal part by 5% on average (about threefold in a rate at 250 °C). They're less sure in the most crowded states, and at a top that is no saddle. Every site is taken to cover 0.2 nm², to match the calculated one, to ignore its neighbours and to trap each molecule that strikes it while it's empty. Desorption follows from that by detailed balance. “At once” marks a constant over kT/h, about 10¹³ s⁻¹, where this theory fails and no spread is given. A reaction's rate is how fast an unreacted site is converted for good, if that were its only reaction. A product can fall back until its by-product leaves, or until a further step uses it up, which is assumed to take a second. Only the time that a site spends unreacted is counted, so a rate can exceed that step's. A reaction with no barrier, whose product lies below the bound molecule, is taken straight from the gas, with no wait as that molecule, so its rate is an upper limit. A layer's group that leaves as a molecule counts as lost only once it's in the gas. An H atom that splits off an arriving molecule on a metal is assumed not to return. The rate includes the wait for a molecule, so it can't exceed the collisions, and methods that all reach that limit may still differ on the barrier. Tunnelling, other conformers and a weakly bound molecule's free gliding are left out, so the spread isn't the whole error. These are single steps on an ideal face, and not rates of growth.", "celsius": [150, 250, 350], "pressures_Pa": {"precursor": 10, "inhibitor": 100, "co-reactant": 100}}, "surfaces": {"Cu(111)": {"is": "bare Cu(111)", "work_function_eV": {"r²SCAN+rVV10": 4.94}}, "SiO₂": {"is": "amorphous SiO₂ with 4.1 OH per nm²", "note": "This is one patch of 1.5 nm² of one glass, whose sites differ from each other and from other patches'. It has strained small rings, and hollows about 5 Å deep.", "slab's_band_edges_from_the_vacuum_eV": {"r²SCAN+rVV10": {"highest_filled": -8.15, "lowest_empty": -1.93}, "HSE06-D3(BJ)": {"highest_filled": -9.09, "lowest_empty": -1.75}}}}, "precursor_on_the_clean_surfaces": {"Cu(111)": {"cell": "1.48 nm², 108 atoms before the gas, 3×3 k-points and 510 eV", "doubts": ["Some of these results are doubtful; see the notes after them."], "whole_molecule": {"held_by": "2 bonds between its N and the face's Cu and 3 bonds between its Mn and the face's Cu", "shortest_distances_Å": {"its N to the face's Cu": 2.01, "its Mn to the face's Cu": 2.54}, "its_most_stretched_bond": "Mn–N, by 68%", "bader_charge_of_the_bound_molecule_e": -0.02, "binding_energy_eV": {"r²SCAN+rVV10": -2.41, "rev-vdW-DF2": -1.87, "optB88-vdW": -2.19, "spread": "0.54 eV (22%)"}, "vibrations": "calculated", "desorption": {"log10_prefactor_per_second_at_250_C": 22.5, "log10_rate_constant_per_second": {"r²SCAN+rVV10": [-5.4, -0.1, 3.5], "rev-vdW-DF2": [1.0, 5.2, 7.9], "optB88-vdW": [-2.8, 2.0, 5.3], "spread": [6.4, 5.3, 4.4]}}}, "fastest_reaction_by_r²SCAN+rVV10_at_250_C": {"equation": "Mn(iPr-amd)₂ → C₁₆H₃₃MnN₄* + H*, by C–H scission", "doubts": ["Some of these results are doubtful; see the notes after them."], "sort": "scission of one of its C–H bonds", "lengths_at_its_top_Å": {"C–H, parting": 1.68}, "bader_charge_of_the_gas's_atoms_at_its_end_e": 0.15, "barrier_eV": {"rev-vdW-DF2": 1.11, "optB88-vdW": 1.12}, "top_eV": {"rev-vdW-DF2": -0.75, "optB88-vdW": -1.07}, "reaction_energy_eV": {"r²SCAN+rVV10": -1.88, "rev-vdW-DF2": -1.32, "optB88-vdW": -1.64, "spread": "0.56 eV (30%)"}, "vibrations": "calculated and estimated", "log10_prefactor_per_second_at_250_C": 15.1, "notes_on_the_results": {"doubts": ["By r²SCAN+rVV10 at 250 °C its H could return within a second, so its rate holds only if that H is carried off.", "On its path the molecule comes near its periodic image, so the values include that contact.", "Its reaction energy is that of a lower form of the product, to which no way was calculated."]}}, "log10_rate_of_the_fastest_reaction_per_site_per_second": {"r²SCAN+rVV10": [3.8, 4.1, 4.1], "rev-vdW-DF2": [3.3, 3.4], "optB88-vdW": [3.0, 4.0, 4.0]}, "other_reactions": [{"equation": "Mn(iPr-amd)₂ → Mn(iPr-amd)* + iPr-amd*", "doubts": ["Some of these results are doubtful; see the notes after them."], "r²SCAN+rVV10": {"top_eV": -2.25, "reaction_energy_eV": -2.57}, "notes_on_the_results": {"doubts": ["Its top is a constrained structure, and no saddle.", "At 250 °C its product mostly falls back.", "On its path the molecule comes near its periodic image, so the values include that contact."]}}], "notes_on_the_results": {"doubts": ["The bound molecule comes within 2.3 Å of its periodic image, so its energy includes that contact.", "The bound molecule has a bond far longer than in the gas (Mn–N, by 68%), so it's only loosely called whole. Its binding, and the barriers that count from it, are those of a molecule that has already opened or partly come apart."]}}, "SiO₂": {"cell": "1.45 nm², 101 atoms before the gas, 1×1 k-points and 540 eV", "whole_molecule": {"held_by": "1 bond between its Mn and the face's O and 2 hydrogen bonds between its N and the face's H", "shortest_distances_Å": {"its Mn to the face's O": 2.21, "its N to the face's H": 1.55}, "its_most_stretched_bond": "Mn–N, by 10%", "bader_charge_of_the_bound_molecule_e": 0.22, "binding_energy_eV": {"r²SCAN+rVV10": -1.78, "rev-vdW-DF2": -1.53, "optB88-vdW": -2.07, "HSE06-D3(BJ)": -1.9, "ωB97M-V": -1.85, "spread": "0.54 eV (30%)"}, "vibrations": "calculated", "desorption": {"log10_prefactor_per_second_at_250_C": 21.6, "log10_rate_constant_per_second": {"r²SCAN+rVV10": [0.4, 4.5, 7.2], "rev-vdW-DF2": [3.5, 7.0, 9.3], "optB88-vdW": [-2.9, 1.8, 4.9], "HSE06-D3(BJ)": [-1.0, 3.4, 6.3], "ωB97M-V": [-0.3, 3.9, 6.7], "spread": [6.4, 5.2, 4.4]}}}, "fastest_reaction_by_r²SCAN+rVV10_at_250_C": {"equation": "O–H* + Mn(iPr-amd)₂ → O–Mn(iPr-amd)* + HiPr-amd", "doubts": ["Some of these results are doubtful; see the notes after them."], "sort": "exchange of its iPr-amd with the face's O–H", "reaction_energy_with_the_by_product_in_the_gas_eV": {"r²SCAN+rVV10": -0.43, "rev-vdW-DF2": -0.42, "optB88-vdW": -0.6, "HSE06-D3(BJ)": -0.51, "ωB97M-V": -0.45, "spread": "0.18 eV (42%)"}, "desorption_barrier_of_the_by_product_eV": {"r²SCAN+rVV10": 1.8, "rev-vdW-DF2": 1.67, "optB88-vdW": 1.99, "HSE06-D3(BJ)": 1.87, "ωB97M-V": 1.89, "spread": "0.32 eV (18%)"}, "vibrations": "calculated", "notes_on_the_results": {"doubts": ["No barrier was found on the path to its product, so its rate is an upper limit."]}}, "log10_rate_of_the_fastest_reaction_per_site_per_second": {"r²SCAN+rVV10": [4.1, 4.1, 4.1], "rev-vdW-DF2": [4.1, 4.1, 4.1], "optB88-vdW": [4.1, 4.1, 4.1], "HSE06-D3(BJ)": [4.1, 4.1, 4.1], "ωB97M-V": [4.1, 4.1, 4.1], "spread": [0.0, 0.0, 0.0]}}}, "inhibitor_on_the_clean_surfaces": {"Cu(111)": {"cell": "0.88 nm², 64 atoms before the gas, 4×4 k-points and 510 eV", "whole_molecule": {"held_by": "no bond or hydrogen bond, going by distances", "shortest_distances_Å": {"its N to the face's Cu": 2.36}, "its_most_stretched_bond": "Si–N, by 4%", "bader_charge_of_the_bound_molecule_e": 0.0, "binding_energy_eV": {"r²SCAN+rVV10": -0.93, "rev-vdW-DF2": -0.66, "optB88-vdW": -0.81, "spread": "0.27 eV (29%)"}, "vibrations": "calculated", "desorption": {"log10_prefactor_per_second_at_250_C": 18.0, "log10_rate_constant_per_second": {"r²SCAN+rVV10": [7.8, 9.7, 11.0], "rev-vdW-DF2": [11.0, 12.4, "at once"], "optB88-vdW": [9.2, 10.9, 12.0], "spread": [3.2, 2.7, null]}}}, "fastest_reaction_by_r²SCAN+rVV10_at_250_C": {"equation": "SiMe₃(NMe₂) → C₅H₁₄NSi* + H*, by C–H scission", "doubts": ["Some of these results are doubtful; see the notes after them."], "sort": "scission of one of its C–H bonds", "lengths_at_its_top_Å": {"C–H, parting": 2.1}, "bader_charge_of_the_gas's_atoms_at_its_end_e": -0.26, "barrier_eV": {"r²SCAN+rVV10": 0.96, "rev-vdW-DF2": 0.87, "optB88-vdW": 0.94, "spread": "0.09 eV (9%)"}, "top_eV": {"r²SCAN+rVV10": 0.03, "rev-vdW-DF2": 0.21, "optB88-vdW": 0.13, "spread": "0.18 eV"}, "reaction_energy_eV": {"r²SCAN+rVV10": -0.37, "rev-vdW-DF2": -0.09, "optB88-vdW": -0.17, "spread": "0.28 eV (76%)"}, "vibrations": "calculated", "log10_prefactor_per_second_at_250_C": 13.2, "notes_on_the_results": {"doubts": ["By r²SCAN+rVV10 at 250 °C its H could return within a second, so its rate holds only if that H is carried off."]}}, "log10_rate_of_the_fastest_reaction_per_site_per_second": {"r²SCAN+rVV10": [0.8, 0.7, 0.7], "rev-vdW-DF2": [-1.3, -1.0, -0.8], "optB88-vdW": [-0.3, -0.2, -0.1], "spread": [2.1, 1.7, 1.5]}, "other_reactions": [{"equation": "SiMe₃(NMe₂) → SiMe₃* + NMe₂*", "r²SCAN+rVV10": {"top_eV": 0.87, "reaction_energy_eV": -0.45}}]}, "SiO₂": {"cell": "1.45 nm², 101 atoms before the gas, 1×1 k-points and 540 eV", "whole_molecule": {"held_by": "1 hydrogen bond between its N and the face's H", "shortest_distances_Å": {"its N to the face's H": 1.61}, "its_most_stretched_bond": "Si–N, by 3%", "bader_charge_of_the_bound_molecule_e": 0.12, "binding_energy_eV": {"r²SCAN+rVV10": -1.08, "rev-vdW-DF2": -1.06, "optB88-vdW": -1.3, "HSE06-D3(BJ)": -1.18, "ωB97M-V": -1.06, "spread": "0.24 eV (22%)"}, "vibrations": "calculated", "desorption": {"log10_prefactor_per_second_at_250_C": 18.4, "log10_rate_constant_per_second": {"r²SCAN+rVV10": [6.5, 8.8, 10.3], "rev-vdW-DF2": [6.8, 9.0, 10.5], "optB88-vdW": [4.0, 6.7, 8.6], "HSE06-D3(BJ)": [5.4, 7.9, 9.6], "ωB97M-V": [6.9, 9.1, 10.6], "spread": [2.9, 2.0]}}}, "fastest_reaction_by_r²SCAN+rVV10_at_250_C": {"equation": "O–H* + SiMe₃(NMe₂) → O–SiMe₃* + HNMe₂", "doubts": ["Some of these results are doubtful; see the notes after them."], "sort": "exchange of its NMe₂ with the face's O–H", "lengths_at_its_top_Å": {"O–H, parting": 2.16, "H–N, forming": 1.02, "Si–O, forming": 1.93}, "barrier_eV": {"r²SCAN+rVV10": 0.45, "rev-vdW-DF2": 0.48, "optB88-vdW": 0.43, "HSE06-D3(BJ)": 0.54, "ωB97M-V": 0.38, "spread": "0.16 eV (36%)"}, "top_eV": {"r²SCAN+rVV10": -0.64, "rev-vdW-DF2": -0.59, "optB88-vdW": -0.87, "HSE06-D3(BJ)": -0.64, "ωB97M-V": -0.68, "spread": "0.28 eV (44%)"}, "reaction_energy_with_the_by_product_in_the_gas_eV": {"r²SCAN+rVV10": -0.99, "rev-vdW-DF2": -0.92, "optB88-vdW": -1.02, "HSE06-D3(BJ)": -1.01, "ωB97M-V": -1.0, "spread": "0.10 eV (10%)"}, "desorption_barrier_of_the_by_product_eV": {"r²SCAN+rVV10": 0.51, "rev-vdW-DF2": 0.47, "optB88-vdW": 0.66, "HSE06-D3(BJ)": 0.54, "ωB97M-V": 0.54, "spread": "0.19 eV (37%)"}, "vibrations": "calculated", "log10_prefactor_per_second_at_250_C": 12.1, "notes_on_the_results": {"doubts": ["An approximate top stands in for its transition state, so its rate is rough.", "Its top is a saddle that a separate search of ours found, and wasn't converged again here."]}}, "log10_rate_of_the_fastest_reaction_per_site_per_second": {"r²SCAN+rVV10": [4.4, 3.3, 2.6], "rev-vdW-DF2": [3.8, 2.8, 2.2], "optB88-vdW": [5.2, 5.1, 4.4], "HSE06-D3(BJ)": [4.1, 3.3, 2.6], "ωB97M-V": [4.8, 3.7, 2.9], "spread": [1.4, 2.3, 2.2]}}}, "inhibitor_layers": {"Cu(111)": {"form": "a layer of SiC₅H₁₄N from SiMe₃(NMe₂), held by C–Cu bonds (SiMe₃(NMe₂) → SiC₅H₁₄N* + ½ H₂)", "height_Å": 6.2, "bonds_to_the_face": {"C–Cu": {"for_each_molecule": 1.5, "mean_Å": 2.17}, "N–Cu": {"for_each_molecule": 0.2, "mean_Å": 2.19}}, "share_of_the_face_hidden_from_above": 0.98, "widest_opening_from_above_Å": 0.5, "widest_opening_with_one_missing_Å": 5.2, "energy_of_adding_the_first_eV": {"r²SCAN+rVV10": -0.1, "rev-vdW-DF2": 0.21, "optB88-vdW": 0.15, "spread": "0.31 eV (310%)"}, "notes_on_the_results": {"doubts": ["By r²SCAN+rVV10 this form wouldn't be taken up in 100 s at 100 Pa and then stay for a second, between 100 and 300 °C, so the layer may not form.", "At 200 °C, with the inhibitor at 100 Pa and what it gives off at 0.1 Pa, this layer's free energy is about 2.2 eV a cell above that of the clean face, by r²SCAN+rVV10 and a lone molecule's thermal terms. So it would fill only with more of the inhibitor, or less of that gas."]}}, "SiO₂": {"form": "a layer of SiC₃H₉ from SiMe₃(NMe₂), held by Si–O bonds, in place of some of the face's H (SiMe₃(NMe₂) + H* → SiC₃H₉* + C₂H₇N)", "molecules_in_the_cell": 4, "molecules_per_nm2": 2.8, "height_Å": 3.1, "bonds_to_the_face": {"Si–O": {"for_each_molecule": 1.0, "mean_Å": 1.67}}, "share_of_the_face_hidden_from_above": 0.79, "widest_opening_from_above_Å": 3.2, "widest_opening_with_one_missing_Å": 5.1, "face's_protons_left_in_the_cell": {"O–H": 2}, "energy_of_adding_the_first_eV": {"r²SCAN+rVV10": -1.06, "rev-vdW-DF2": -0.97, "optB88-vdW": -1.11, "HSE06-D3(BJ)": -1.12, "ωB97M-V": -1.06, "spread": "0.15 eV (14%)"}, "loss_by_heat": {"equation": "C₃H₉OSi* + H* → C₃H₁₀OSi", "doubts": ["Some of these results are doubtful; see the notes after them."], "top_eV": {"r²SCAN+rVV10": 1.49, "rev-vdW-DF2": 1.39, "optB88-vdW": 1.46, "HSE06-D3(BJ)": 1.59, "ωB97M-V": 1.52, "spread": "0.20 eV (13%)"}, "reaction_energy_with_the_by_product_in_the_gas_eV": {"r²SCAN+rVV10": 2.16, "rev-vdW-DF2": 1.95, "optB88-vdW": 2.21, "HSE06-D3(BJ)": 2.31, "ωB97M-V": 2.17, "spread": "0.36 eV (17%)"}, "vibrations": "calculated and estimated", "log10_rate_per_molecule_per_second": {"r²SCAN+rVV10": [-5.6, -1.4, 1.1], "rev-vdW-DF2": [-3.7, -0.4, 1.9], "optB88-vdW": [-6.0, -1.5, 1.2], "HSE06-D3(BJ)": [-7.2, -2.5, 0.2], "ωB97M-V": [-5.7, -1.7, 0.8], "spread": [3.5, 2.1, 1.7]}, "notes_on_the_results": {"doubts": ["Its top has no imaginary vibration among the atoms that were moved, so it's very flat, or needs more of the face to move.", "A path with a saddle 0.28 eV lower was passed over, for its poorer product or its other stages.", "The step C₃H₉OSi* + H* → C₃H₁₀OSi uses up a cell's 2 remaining acidic H, so by itself it can take at most 2 of its 4 molecules, and only thins the layer.", "The layer is crowded, in that its weakest molecule gains 0.4 eV less than a lone one in r²SCAN+rVV10. Any one molecule's loss can relieve that, so a fast loss may only thin the layer."]}}, "loss_by_H₂": {"equation": "C₃H₉Si* + H₂ → C₃H₁₀Si + H*", "doubts": ["Some of these results are doubtful; see the notes after them."], "top_eV": {"r²SCAN+rVV10": 2.46, "rev-vdW-DF2": 2.38, "optB88-vdW": 2.44, "HSE06-D3(BJ)": 2.45, "ωB97M-V": 2.59, "spread": "0.21 eV (9%)"}, "reaction_energy_with_the_by_product_in_the_gas_eV": {"rev-vdW-DF2": 1.13, "optB88-vdW": 1.4, "HSE06-D3(BJ)": 1.21, "ωB97M-V": 1.29}, "vibrations": "calculated", "log10_rate_per_molecule_per_second": {"rev-vdW-DF2": [-24.9, -19.4, -15.7], "optB88-vdW": [-25.6, -20.0, -16.1], "HSE06-D3(BJ)": [-25.7, -16.2], "ωB97M-V": [-27.4, -21.4, -17.4]}, "notes_on_the_results": {"doubts": ["The layer is crowded, in that its weakest molecule gains 0.4 eV less than a lone one in r²SCAN+rVV10. Any one molecule's loss can relieve that, so a fast loss may only thin the layer."]}}}}, "precursor_on_a_full_layer": {"Cu(111)": "It wasn't calculated, since this layer isn't shown to stay at any of these temperatures, by any of the methods.", "SiO₂": {"note": "These take the layer as given, though r²SCAN+rVV10 doesn't show it to stay at 350 °C.", "cell": "1.45 nm², with 149 atoms in the slab and its layer, 1×1 k-points and a cutoff of 540 eV", "whole_molecule": {"held_by": "no bond or hydrogen bond, going by distances", "shortest_distances_Å": {"its N to an inhibitor's H": 2.44}, "height_of_its_Mn_above_the_undisturbed_layer's_highest_heavy_atom_Å": 2.5, "bader_charge_of_the_bound_molecule_e": 0.02, "binding_energy_eV": {"r²SCAN+rVV10": -0.86, "rev-vdW-DF2": -0.76, "optB88-vdW": -1.29, "HSE06-D3(BJ)": -0.93, "ωB97M-V": -1.07, "spread": "0.53 eV (62%)"}, "vibrations": "estimated", "desorption": {"log10_prefactor_per_second_at_250_C": 20.0, "log10_rate_constant_per_second": {"r²SCAN+rVV10": [11.1, 12.8, "at once"], "rev-vdW-DF2": [12.3, "at once", "at once"], "optB88-vdW": [5.9, 8.6, 10.4], "HSE06-D3(BJ)": [10.2, 12.1, "at once"], "ωB97M-V": [8.5, 10.7, 12.2], "spread": [6.4, null, null]}}}, "fastest_reaction_by_r²SCAN+rVV10_at_250_C": {"equation": "O–H* + Mn(iPr-amd)₂ → O–Mn(iPr-amd)* + HiPr-amd", "doubts": ["Its way in between the inhibitors wasn't followed all the way from the gas, and may have a higher point."], "sort": "exchange of its iPr-amd with the face's O–H", "lengths_at_its_top_Å": {"O–H, parting": 1.26, "H–N, forming": 1.33, "Mn–O, forming": 2.47}, "barrier_eV": {"r²SCAN+rVV10": 2.98, "rev-vdW-DF2": 3.34, "optB88-vdW": 3.18, "HSE06-D3(BJ)": 3.21, "ωB97M-V": 2.79, "spread": "0.55 eV (18%)"}, "top_eV": {"r²SCAN+rVV10": 2.13, "rev-vdW-DF2": 2.58, "optB88-vdW": 1.89, "HSE06-D3(BJ)": 2.28, "ωB97M-V": 1.72, "spread": "0.86 eV (40%)"}, "reaction_energy_with_the_by_product_in_the_gas_eV": {"r²SCAN+rVV10": 0.37, "rev-vdW-DF2": 0.64, "optB88-vdW": 0.3, "HSE06-D3(BJ)": 0.44, "ωB97M-V": 0.2, "spread": "0.44 eV (119%)"}, "desorption_barrier_of_the_by_product_eV": "The products lie under 0.1 eV higher apart than where the path ended, which may be a strained state.", "vibrations": "estimated", "log10_prefactor_per_second_at_250_C": 8.8}, "log10_rate_of_the_fastest_reaction_per_site_per_second": {"r²SCAN+rVV10": [-32.6, -27.8, -24.5], "rev-vdW-DF2": [-38.0, -32.2, -28.2], "optB88-vdW": [-29.8, -25.5, -22.6], "HSE06-D3(BJ)": [-34.5, -29.3, -25.8], "ωB97M-V": [-27.8, -23.9, -21.2], "spread": [10.2, 8.3, 7.0]}, "other_reactions": [{"equation": "O–[C₃H₉Si]* + Mn(iPr-amd)₂ → O–Mn(iPr-amd)* + [C₃H₉Si]iPr-amd, where the inhibitor's group is in square brackets", "doubts": ["Its way in between the inhibitors wasn't followed all the way from the gas, and may have a higher point.", "Some of these results are doubtful; see the notes after them."], "r²SCAN+rVV10": {"top_eV": 2.56, "reaction_energy_with_the_by_product_in_the_gas_eV": 0.66}, "notes_on_the_results": {"doubts": ["Its saddle wasn't followed down to the reactants and the products."]}}]}}, "precursor_on_a_layer_with_one_molecule_missing": {"Cu(111)": "It wasn't calculated, since this layer isn't shown to stay at any of these temperatures, by any of the methods.", "SiO₂": {"note": "These take the layer as given, though r²SCAN+rVV10 doesn't show it to stay at 350 °C.", "cell": "1.45 nm², with 137 atoms in the slab and its layer, 1×1 k-points and a cutoff of 540 eV", "doubts": ["Some of these results are doubtful; see the notes after them."], "whole_molecule": {"held_by": "no bond or hydrogen bond, going by distances", "shortest_distances_Å": {"its H to an inhibitor's H": 2.22}, "height_of_its_Mn_above_the_undisturbed_layer's_highest_heavy_atom_Å": 2.1, "bader_charge_of_the_bound_molecule_e": 0.0, "binding_energy_eV": {"r²SCAN+rVV10": -0.9, "rev-vdW-DF2": -0.81, "optB88-vdW": -1.32, "HSE06-D3(BJ)": -0.96, "ωB97M-V": -1.04, "spread": "0.51 eV (57%)"}, "vibrations": "estimated", "desorption": {"log10_prefactor_per_second_at_250_C": 20.0, "log10_rate_constant_per_second": {"r²SCAN+rVV10": [10.6, 12.4, "at once"], "rev-vdW-DF2": [11.6, "at once", "at once"], "optB88-vdW": [5.6, 8.3, 10.2], "HSE06-D3(BJ)": [9.8, 11.8, 13.1], "ωB97M-V": [8.9, 11.0, 12.4], "spread": [6.0, null, null]}}}, "fastest_reaction_by_r²SCAN+rVV10_at_250_C": {"equation": "O–H* + Mn(iPr-amd)₂ → O–Mn(iPr-amd)* + HiPr-amd", "sort": "exchange of its iPr-amd with the face's O–H", "lengths_at_its_top_Å": {"O–H, parting": 1.1, "H–N, forming": 1.49, "Mn–O, forming": 2.34}, "barrier_eV": {"r²SCAN+rVV10": 0.59, "rev-vdW-DF2": 0.79, "optB88-vdW": 0.65, "HSE06-D3(BJ)": 0.69, "ωB97M-V": 0.49, "spread": "0.30 eV (51%)"}, "top_eV": {"r²SCAN+rVV10": -0.3, "rev-vdW-DF2": -0.02, "optB88-vdW": -0.67, "HSE06-D3(BJ)": -0.27, "ωB97M-V": -0.55, "spread": "0.65 eV (217%)"}, "reaction_energy_with_the_by_product_in_the_gas_eV": {"r²SCAN+rVV10": -0.29, "rev-vdW-DF2": -0.22, "optB88-vdW": -0.48, "HSE06-D3(BJ)": -0.35, "ωB97M-V": -0.37, "spread": "0.26 eV (90%)"}, "desorption_barrier_of_the_by_product_eV": {"r²SCAN+rVV10": 0.79, "rev-vdW-DF2": 0.55, "optB88-vdW": 0.99, "HSE06-D3(BJ)": 0.72, "ωB97M-V": 1.04, "spread": "0.49 eV (62%)"}, "vibrations": "calculated and estimated", "log10_prefactor_per_second_at_250_C": 10.3}, "log10_rate_of_the_fastest_reaction_per_site_per_second": {"r²SCAN+rVV10": [-2.5, -3.2, -3.6], "rev-vdW-DF2": [-5.9, -5.9, -5.9], "optB88-vdW": [1.8, 0.4, -0.6], "HSE06-D3(BJ)": [-3.0, -3.5, -3.9], "ωB97M-V": [0.4, -0.8]}, "other_reactions": [{"equation": "O–[C₃H₉Si]* + Mn(iPr-amd)₂ → O–Mn(iPr-amd)* + [C₃H₉Si]iPr-amd, where the inhibitor's group is in square brackets", "doubts": ["Its way in between the inhibitors wasn't followed all the way from the gas, and may have a higher point.", "Some of these results are doubtful; see the notes after them."], "r²SCAN+rVV10": {"top_eV": 2.05, "reaction_energy_with_the_by_product_in_the_gas_eV": 0.64}, "notes_on_the_results": {"doubts": ["Its saddle wasn't followed down to the reactants and the products."]}}], "notes_on_the_results": {"doubts": ["The bound precursor comes within 2.8 Å of its periodic image, so its energy includes that contact."]}}}, "comparison": {"about": "These are calculated steps on ideal slabs, and no forecast of whether or where a film grows, even where the methods agree. A rule that we built on such steps called 22 of 50 published cases of selective deposition rightly (44%), where always saying “no selectivity” gets 25. What follows comes from the same states as the rates above. The precursor's uptake is how often an empty site gains it for at least a second. Where the bound molecule stays that long, every collision is assumed to count, less any that a calculated saddle before that state turns back. Otherwise it's the collisions times the chance of its likeliest reaction that leaves its central atom there. It has a range where a product can fall back or carry that atom off, or where the whole molecule, if it ignored its neighbours, would fill most sites but leaves within a second, as the further step that uses that state up takes a second or no time. Where r²SCAN+rVV10 has a by-product leave within that second, its calculated exit is the further step, and gives no range. By our own criterion the inhibitor stays where a lone molecule takes the layer's form within 100 s at 100 Pa, and then can't return to the gas within a second. A form that loses an H to a metal, or an acidic one to a bare metallic nitride's N or a metal's adsorbed O (whose hop to the metal is assumed), stays instead unless it's over 0.2 eV uphill in free energy, with that H adsorbed or gone as H₂ at 0.1 Pa, and always where we lack the H's energy. The layer is then taken to be complete, unless heat removes one of its molecules, or takes one over the top of a scission on a metal (other than a β hydrogen's), within a second, which may only thin it, and the precursor then has no rate. Nor has it where a form that wouldn't last crosses such a top, or loses one of two fragments other than H, sooner than it returns to the gas. Otherwise, where no form stays the surface is taken to be clean, though a few molecules may still break there, and where only another form does, whose layer wasn't calculated, the precursor has no rate. A layer is full by our own cut-off on what a further molecule gains, and a missing molecule's site is as it was before the inhibitor came. Further bonds, cross-links and reactions of a molecule's leftover ligands are left out, and only a few sorts of loss were searched. A form that has given off a by-product is assumed not to return, though on a hydroxylated oxide it might, by taking a neighbouring OH's proton.", "the_inhibitor's_fate": {"Cu(111)": {"r²SCAN+rVV10": ["doesn't stay", "doesn't stay", "doesn't stay"], "rev-vdW-DF2": ["doesn't stay", "doesn't stay", "doesn't stay"], "optB88-vdW": ["doesn't stay", "doesn't stay", "doesn't stay"]}, "SiO₂": {"r²SCAN+rVV10": ["stays", "stays", "is thinned by heat"], "rev-vdW-DF2": ["stays", "stays", "is thinned by heat"], "optB88-vdW": ["stays", "stays", "is thinned by heat"], "HSE06-D3(BJ)": ["stays", "stays", "is thinned by heat"], "ωB97M-V": ["stays", "stays", "is thinned by heat"]}}, "log10_of_the_precursor's_uptake_on_Cu(111)_over_that_on_SiO₂": {"without the inhibitor": {"r²SCAN+rVV10": [0.0, 0.0, 0.0], "rev-vdW-DF2": [0.0, -0.7, "-1.6 to 0.0"], "optB88-vdW": [0.0, 0.0, 0.0], "spread": [0.0, 0.7]}}, "at_250_C": {"the inhibitor": "By r²SCAN+rVV10, on Cu(111) the inhibitor doesn't stay, and on SiO₂ it stays. On SiO₂ the inhibitor's own barrier is rough, as its top is no saddle. On SiO₂ heat removes a better-held molecule of the layer in very roughly 10^1 s (C₃H₉OSi* + H* → C₃H₁₀OSi, +2.2 eV), but that uses up the acidic H, and so only thins it. What that leaves can differ from the calculated gap. On SiO₂ one more molecule would still lower the free energy, by about 0.5 eV. On SiO₂ our full layer is denser than most measured trimethylsilyl layers on silica, so a real one may block far less.", "without the inhibitor": "By r²SCAN+rVV10, on Cu(111) the precursor binds by 2.4 eV and stays, and is assumed to be taken up at every collision, which is an upper limit, as any barrier on its way in is left out. On Cu(111) its bound state already has a bond far longer than in the gas, and so is partly reacted. On SiO₂ the precursor is taken up by reacting (O–H* + Mn(iPr-amd)₂ → O–Mn(iPr-amd)* + HiPr-amd), at about 10^4 s⁻¹. On SiO₂ DFT didn't search for a barrier on the way to that path's start, so the rate may be too high. Its calculated uptake is within tenfold on the two by all 3 methods. It's over 1 s⁻¹ on both by all 3 methods."}}}